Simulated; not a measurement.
{"formula": "La2CuSnO6", "space_group": "P2_1/m", "property": "band gap", "method": {"name": "HSE06, without phonons or spin–orbit coupling, but for the values that name the coupling", "program": "dft", "known_error": "In our tests on nine magnetic oxides of copper, HSE06's gap was always wider than the measured one, by 1.4 eV on average."}, "notes": ["Excitations within a partly filled d shell can absorb light far below this gap.", "That is with the moments along c, and is only an estimate, since a magnet's band edges may be other states in the two methods.", "Coordinates of k are in the reciprocal axes of the conventional cell.", "The remaining notes are on the crystal's structure and ground state.", "r²SCAN can choose the wrong magnetic order, or give one to a crystal that really has none."], "values": {"band_gap_eV": 3.3, "gap_type": "indirect", "valence_top_at": "zone-boundary point k = (0.5, 0.5, −0.5)", "conduction_bottom_at": "zone-boundary point k = (0, 0, 0.5)", "least_direct_gap_eV": 3.36, "least_direct_gap_at": "Γ", "band_gap_with_spin_orbit_eV": 3.28, "sizes_of_the_largest_moments_within_atomic_spheres_μB": {"Cu": 0.7}}, "structure": {"cell": {"a": 7.792, "b": 7.794, "c": 8.599, "beta": 91.35}, "sites": [["La", "2e", 0.21, 0.25, 0.2434], ["La", "2e", 0.229, 0.25, 0.8041], ["La", "2e", 0.7184, 0.25, 0.7885], ["La", "2e", 0.7205, 0.25, 0.2268], ["Cu", "2a", 0, 0, 0], ["Cu", "2b", 0.5, 0, 0], ["Sn", "2c", 0, 0, 0.5], ["Sn", "2d", 0.5, 0, 0.5], ["O", "2e", 0.0753, 0.25, 0.5423], ["O", "2e", 0.4766, 0.25, 0.4164], ["O", "2e", 0.5288, 0.25, 0.0101], ["O", "2e", 0.9663, 0.25, 0.9731], ["O", "4f", 0.0509, 0.5524, 0.7285], ["O", "4f", 0.2485, 0.543, 0.4255], ["O", "4f", 0.2503, 0.0329, 0.0377], ["O", "4f", 0.4415, 0.0517, 0.725]], "relaxed_in": "r²SCAN", "starting_structure": "a calculated one from the Materials Project"}, "ground_state": {"method": "r²SCAN", "program": "dft", "energy_above_hull_meV_per_atom": 19, "band_gap_eV": 0.94, "band_gap_with_spin_orbit_eV": 0.92, "magnetic_order": "antiferromagnetic"}, "notes_on_the_results": {"notes": ["The gap with spin–orbit coupling is HSE06's, less the 0.02 eV that the coupling takes from the gap in r²SCAN on this structure."]}, "run_times": {"this_property": ["HSE06 single point with band energies (40 atoms, 3×3×3 k-mesh, bands at 8 k-points, spin-polarised): 2.7 min on 32 vCPUs (AMD EPYC)."]}}